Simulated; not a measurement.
{"formula": "Pd8AuGe2", "space_group": "Immm", "property": "Bader charges", "method": {"name": "r²SCAN, with Bader's analysis of the density", "program": "our DFT code", "known_error": "In our tests on over 100 crystals, our DFT code's and VASP's mean charges of an element differed by 0.01 e in the median, and by about 0.3 e at most, in perchlorates, where our DFT code's match a calculation with all the electrons."}, "notes": ["Sites are numbered by element in the order of the structure's list, and are given only where an element's atoms differ by 0.05 e or more.", "A Bader charge is not an oxidation state: in a salt it's usually smaller, and in an alloy it also counts how the atoms share the space.", "Our own script averages the atoms' charges, and gives any maximum of the density on a bond between two like atoms of a non-metal or metalloid to those atoms.", "Electrons between the atoms, as in an electride, count as an atom's unless the density has a maximum there.", "The values leave out spin–orbit coupling."], "values": {"mean_charges_e": {"Pd": -0.1, "Au": -0.2, "Ge": 0.52}, "charges_of_unlike_sites_e": {"Pd1": -0.09, "Pd2": -0.06, "Pd3": -0.13}, "mean_basin_volumes_Å3": {"Pd": 15.8, "Au": 17.3, "Ge": 12.8}}, "structure": {"cell": {"a": 4.01, "b": 7.007, "c": 12.05}, "sites": [["Pd", "4g", 0, 0.3043, 0], ["Pd", "4i", 0, 0, 0.1525], ["Pd", "8l", 0, 0.2205, 0.337], ["Au", "2b", 0, 0.5, 0.5], ["Ge", "4j", 0.5, 0, 0.3142]], "relaxed_in": "r²SCAN", "starting_structure": "a calculated one from the Alexandria database"}, "ground_state": {"method": "r²SCAN", "program": "our DFT code", "energy_above_hull_meV_per_atom": 27, "magnetic_order": "none"}, "run_times": {"this_property": ["Our DFT code, r²SCAN single point with Bader charges (11 atoms, 480 k-points): 86 s on 4 vCPUs (Intel Xeon)."]}}